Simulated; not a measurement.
{"formula": "Zr2Cu2Sn", "space_group": "Cmmm", "property": "orbital make-up of the electronic states", "method": {"name": "r²SCAN, with Löwdin's projections of the states", "program": "our DFT code", "known_error": "In our tests on 61 crystals, our DFT code and VASP agreed within 0.05 eV on a centre and 1 point on a share nine times in ten, but another choice of orbitals often changes a share by 10 to 60% of itself, and typically moves a centre by 0.1 eV, or by 0.3 for an early metal's d and 0.7 for a metal's p."}, "notes": ["Our DFT code projects the states on free atoms' orbitals, made orthogonal by Löwdin's method, and our own script averages over energy, so counts and shares are approximate.", "A shell's centre is the mean energy of the middle 80% of its filled states, over all its element's atoms, and its marks are the means around their 10% and 90% points. Its count includes its share of the bonds, so a formally empty shell has one too.", "Energies are from the Fermi level, and states are counted down to −12 eV, or −17 for Zr 4d, Sn 5s and Sn 5p. A shell may have gaps between its marks, so its centre is a mean and needn't be a level. Weight in a distant band can pull a mark far out, and the centre too.", "Densities of states are of both spins, and are converged to about 5%, except beside narrow peaks and in dips. Those at the Fermi level are averaged over about 0.1 eV, so beside a steep edge they take in its tail.", "The rest of the states lies in shells that aren't named, such as most elements' outer s, or in no orbital, as between the atoms. Most metals' empty p shells aren't projected on, so their neighbours' counts and shares take in part of that weight.", "These states are calculated without spin–orbit coupling, which would split Sn 5p."], "values": {"filled_shells": {"Zr 4d": {"electrons_per_atom": 3.2, "centre_eV": -2.04, "lower_mark_eV": -5.1, "upper_mark_eV": -0.3}, "Cu 3d": {"electrons_per_atom": 9.6, "centre_eV": -3.52, "lower_mark_eV": -4.3, "upper_mark_eV": -2.5}, "Sn 5s": {"electrons_per_atom": 1.4, "centre_eV": -8.02, "lower_mark_eV": -9.7, "upper_mark_eV": -3.4}, "Sn 5p": {"electrons_per_atom": 3.1, "centre_eV": -3.13, "lower_mark_eV": -6.0, "upper_mark_eV": -0.9}}, "states_at_the_fermi_level_per_eV_per_atom": 0.74, "mean_states_per_eV_per_atom_in_ranges_from_the_fermi_level": {"−1.5 to 0 eV": 0.64, "−0.3 to 0 eV": 0.73, "0 to 0.3 eV": 0.69, "0 to 1.5 eV": 0.55}, "shares_at_the_fermi_level_percent": {"Zr 4d": 69, "Cu 3d": 10, "Sn 5p": 8, "Sn 5s": 1, "the rest": 12}, "states_at_the_fermi_level_per_eV_per_atom_of_its_element": {"Zr 4d": 1.28, "Cu 3d": 0.19, "Sn 5s": 0.03, "Sn 5p": 0.28}}, "structure": {"cell": {"a": 4.22, "b": 13.18, "c": 3.23}, "sites": [["Zr", "4i", 0, 0.1298, 0], ["Cu", "4j", 0, 0.2992, 0.5], ["Sn", "2c", 0.5, 0, 0.5]], "relaxed_in": "r²SCAN", "starting_structure": "a calculated one from the Alexandria database"}, "ground_state": {"method": "r²SCAN", "program": "our DFT code", "energy_above_hull_meV_per_atom": 65, "magnetic_order": "none"}, "notes_on_the_results": {"notes": ["Within 1.5 eV of the Fermi level the density of states, per eV and atom and averaged over about 0.1 eV, is highest (0.85) at −0.55 eV. Within 1.5 eV of the Fermi level it is lowest (0.26) at +0.65 eV."]}, "run_times": {"this_property": ["Our DFT code, r²SCAN single point with density of states (5 atoms, 891 k-points, 5,120-point k-mesh for the density of states): 20 s on 16 vCPUs (AMD EPYC)."]}}